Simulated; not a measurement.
{"formula": "PbSe", "space_group": "Fm-3m", "property": "point defect", "of": {"defect": "Er on Pb's site"}, "method": {"name": "HSE06 supercell at one k-point, with the atoms held where r²SCAN+rVV10 left them after a search in PBEsol, and corrected for its size, with the 4f electrons of Er held in the core, as many as Er³⁺ has", "program": "VASP 6.6.1, with our DFT code for the band gap and the permittivities, and pydefect 0.10.1 for the correction", "known_error": "This sort of defect wasn't checked systematically, but donors' levels deeper than 0.1 eV were 0.3 eV from measured ones on average, and anion vacancies' 0.5 eV; any level at which the 4f shell of Er gains or loses an electron is missing, and so is any charge that needs one."}, "notes": ["Charges from +1 to −1 were calculated, in a supercell of 54 atoms whose images lie 13.0 Å apart. There, at one mean-value k-point, away from Γ, VASP relaxed nine defect structures with PBEsol, and then, with r²SCAN+rVV10, the best at each charge that the defect held. A relaxation stops, often at its first step in the second functional, once it is predicted to gain under 4 meV more in the first or 8 meV in the second, and that gain is counted. One that runs out of steps may have up to 50 meV left. The size correction (after Kumagai and Oba) uses a static permittivity of over 200.", "Only the nearest neighbours are listed, so longer bonds may be left out.", "A shallow level's depth isn't the hybrid's own, since the model takes its mass and permittivity from the study in r²SCAN.", "The remaining notes are on the crystal's structure and ground state.", "Without spin–orbit coupling, the gap in r²SCAN+rVV10 of a compound of Pb, Bi or Po can be far wider than the real one, as it is in PbTe and Bi₂Te₃.", "With spin–orbit coupling a gap in r²SCAN+rVV10 is usually too narrow, so it needn't be nearer the real one than the gap without."], "caution": "Some of these results are doubtful; see the notes after them.", "structure": {"cell": {"a": 6.14}, "sites": [["Pb", "4a", 0, 0, 0], ["Se", "4b", 0.5, 0.5, 0.5]], "relaxed_in": "r²SCAN+rVV10", "starting_structure": "a calculated one from the Materials Project"}, "values": {"host_band_gap_eV": 0.72, "stable_charges": [1, 0], "further_charges_may_be_stable": true, "transition_levels": [{"charges": "+1/0", "above_valence_band_eV": 0.72, "below_conduction_band_eV": 0.0, "kind": "shallow donor"}]}, "ground_state": {"method": "r²SCAN+rVV10", "program": "our DFT code", "energy_above_hull_meV_per_atom": 0, "magnetic_order": "none"}, "notes_on_the_results": {"notes": ["VASP then ran HSE06 on two of the defect's structures and on the perfect cell, with the atoms held. Those are the states that were stable in r²SCAN or might become so, and the hybrid hasn't tested any other charge. The valence-band top is the perfect cell's highest level, moved by r²SCAN's step from its k-point to the true top, and the gap of 0.7 eV is HSE06's by our DFT code. Spin–orbit coupling is left out, and may narrow that gap by up to about 1 eV.", "As the Fermi level rises through the gap, the defect's charge goes from +1 to 0. (+1/0) is shallow: no deeper state of its electron was found, and a hydrogen-like model with a calculated band mass of 0.17 free-electron masses binds it by under 0.01 eV. No negative state was found to be stable in the gap.", "Counting from the valence-band top, the study from r²SCAN+rVV10's energies, in the same gap, has (+1/0) shallow, under 0.01 eV from the conduction-band bottom by a hydrogen-like model.", "At a charge of +1, it has 6 Se at 2.86 to 2.90 Å, where Pb had 6 Se at 3.07 Å.", "In HSE06 some of the charge is in a band at a charge of 0, so that state is left out.", "The 4f electrons of Er are held in the core, so any band edge, level or trapping that they would bring is left out. At a charge of −1 the extra electrons spread widely from each of the search's usual starting structures that settled in PBEsol, whose conduction band lies too low. So three distorted starting structures were relaxed again at a k-point where that band lies 0.86 eV higher. None gave a settled structure with those electrons localised in the gap. A DX centre isn't ruled out.", "These further numbers aren't settled. A state at a charge of 0 isn't counted, since some of the charge is in a band. If it is counted, then by HSE06's own states, at +1 and 0, (+1/0) lies 0.34 eV inside the conduction band. The energy of so spread an electron depends on the cell. At its one k-point, the perfect crystal's lowest empty level lies 0.42 eV above the conduction-band bottom, and the electron gains up to 0.08 eV by exchange with itself.", "The remaining notes are on the crystal's structure and ground state.", "The crystal's relaxation began in space group Pnma with 8 atoms in the primitive cell, and ended within 0.03 Å of the higher symmetry of space group Fm-3m.", "An estimate puts this formula's other structure higher. It rests on a stored DFT result in our DFT code's r²SCAN+rVV10."]}, "run_times": {"this_property": ["Our DFT code, r²SCAN single point, 2 runs (2 atoms): 3 s (6×6×6 k-mesh) and 4 s (9×9×9 k-mesh) on 4 vCPUs (AMD EPYC).", "Our DFT code, r²SCAN single point with band energies, 3 runs (2 atoms, 7×7×7 k-mesh): from 3 s (bands at 73 k-points) to 4 s (bands at 4 k-points) on 4 vCPUs (AMD EPYC), summing to 10 s.", "Our DFT code, HSE06 single point (2 atoms, 6×6×6 k-mesh): 6 s on 16 vCPUs (AMD EPYC).", "Our DFT code, r²SCAN DFPT Γ-point phonons, permittivity and Born charges with their ground state (2 atoms, 9×9×9 k-mesh, further k-points of its own for the field's response): 20 s on 4 vCPUs (AMD EPYC).", "Our DFT code, r²SCAN DFPT Γ-point phonons with their ground state (2 atoms, 14×14×14 k-mesh): 7 s on 16 vCPUs (AMD EPYC).", "pydefect, finite-size charge corrections, 9 runs: 2 to 3 s each on 4 vCPUs (AMD EPYC), summing to 19 s.", "Its runs, timed or not, include those on the perfect crystal, and the semilocal search for the defect's structures."]}}